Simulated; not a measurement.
{"series": "S on Se in 2H-MoSe₂", "what_changes": "the dopant's concentration, and with it the shape of its ordered array", "about": "These values are gathered from the members' own records, and the series may have further members that aren't given here. A pair of members is compared in the methods that have both. The methods disagree on it if two put it in opposite orders, each by more than any stated margin, and it's otherwise too close to tell if one is within that margin. Signs are counted likewise. A percentage is null where the mean size is within the margin. Agreement between methods doesn't show that they're right.", "quantities": [{"quantity": "free electrons for each dopant, with holes negative", "methods_and_checks": ["Plane-wave PAW calculations in VASP 6.6.1 (our patched build) of ordered supercells with the undoped lattice, on r²SCAN's structures (with rVV10 in a layered host), with no spin–orbit coupling. Our own script unfolds their bands onto the host's."], "members": [{"member": "1% of the Se sites (3.2×10²⁰ cm⁻³)", "r²SCAN": 0.0, "TASK": 0.0, "LAK": 0.0}, {"member": "2.08% of the Se sites (6.7×10²⁰ cm⁻³)", "HSE06": 0.0, "r²SCAN": 0.0, "TASK": 0.0, "LAK": 0.0}, {"member": "6.25% of the Se sites (2.0×10²¹ cm⁻³)", "note": "In TASK other states lie between the host's edges, so the cell's own gap is narrower.", "HSE06": 0.0, "r²SCAN": 0.0, "TASK": 0.0, "LAK": 0.0}], "agreement": {"margin": 0.15, "all methods": {"on_each_member's_sign": {"agree": 0, "disagree": 0, "too_close_to_tell": 3}, "on_each_pair's_order": {"agree": 0, "disagree": 0, "too_close_to_tell": 3}}, "TASK against r²SCAN": {"on_each_member's_sign": {"agree": 0, "disagree": 0, "too_close_to_tell": 3}, "on_each_pair's_order": {"agree": 0, "disagree": 0, "too_close_to_tell": 3}, "mean_difference": 0.0, "mean_absolute_difference_as_percent_of_the_mean_size": null, "mean_absolute_difference_in_changes_between_members_as_percent_of_their_mean_size": null}, "LAK against r²SCAN": {"on_each_member's_sign": {"agree": 0, "disagree": 0, "too_close_to_tell": 3}, "on_each_pair's_order": {"agree": 0, "disagree": 0, "too_close_to_tell": 3}, "mean_difference": 0.0, "mean_absolute_difference_as_percent_of_the_mean_size": null, "mean_absolute_difference_in_changes_between_members_as_percent_of_their_mean_size": null}, "HSE06 against r²SCAN": {"on_each_member's_sign": {"agree": 0, "disagree": 0, "too_close_to_tell": 2}, "on_each_pair's_order": {"agree": 0, "disagree": 0, "too_close_to_tell": 1}, "mean_difference": 0.0, "mean_absolute_difference_as_percent_of_the_mean_size": null, "mean_absolute_difference_in_changes_between_members_as_percent_of_their_mean_size": null}}}, {"quantity": "the gap between the cell's own filled and empty bands, at the undoped lattice, in eV", "methods_and_checks": ["Plane-wave PAW calculations in VASP 6.6.1 (our patched build) of ordered supercells with the undoped lattice, on r²SCAN's structures (with rVV10 in a layered host), with no spin–orbit coupling. Our own script unfolds their bands onto the host's. It's over the k-points that were run, and counts the dopant's own bands. It's negative where they overlap, and isn't given where the carriers are clearly free or a band is partly filled."], "members": [{"member": "1% of the Se sites (3.2×10²⁰ cm⁻³)", "r²SCAN": 0.998, "TASK": 1.224, "LAK": 1.063}, {"member": "2.08% of the Se sites (6.7×10²⁰ cm⁻³)", "HSE06": 1.391, "r²SCAN": 0.999, "TASK": 1.211, "LAK": 1.063}, {"member": "6.25% of the Se sites (2.0×10²¹ cm⁻³)", "note": "In TASK other states lie between the host's edges, so the cell's own gap is narrower.", "HSE06": 1.384, "r²SCAN": 0.991, "TASK": 1.124, "LAK": 1.054}], "agreement": {"margin": 0.01, "all methods": {"on_each_member's_sign": {"agree": 3, "disagree": 0}, "on_each_pair's_order": {"agree": 0, "disagree": 0, "too_close_to_tell": 3}}, "TASK against r²SCAN": {"on_each_member's_sign": {"agree": 3, "disagree": 0}, "on_each_pair's_order": {"agree": 0, "disagree": 0, "too_close_to_tell": 3}, "mean_difference": 0.19, "mean_absolute_difference_as_percent_of_the_mean_size": 19.1, "mean_absolute_difference_in_changes_between_members_as_percent_of_their_mean_size": null}, "LAK against r²SCAN": {"on_each_member's_sign": {"agree": 3, "disagree": 0}, "on_each_pair's_order": {"agree": 0, "disagree": 0, "too_close_to_tell": 3}, "mean_difference": 0.064, "mean_absolute_difference_as_percent_of_the_mean_size": 6.4, "mean_absolute_difference_in_changes_between_members_as_percent_of_their_mean_size": null}, "HSE06 against r²SCAN": {"on_each_member's_sign": {"agree": 2, "disagree": 0}, "on_each_pair's_order": {"agree": 0, "disagree": 0, "too_close_to_tell": 1}, "mean_difference": 0.392, "mean_absolute_difference_as_percent_of_the_mean_size": 39.4, "mean_absolute_difference_in_changes_between_members_as_percent_of_their_mean_size": null}}}, {"quantity": "the change in the gap between the host's band edges, at the undoped lattice, in eV", "methods_and_checks": ["Plane-wave PAW calculations in VASP 6.6.1 (our patched build) of ordered supercells with the undoped lattice, on r²SCAN's structures (with rVV10 in a layered host), with no spin–orbit coupling. Our own script unfolds their bands onto the host's. None of these functionals has the carriers' dynamical screening, which narrows a real doped crystal's gap, and only the hybrid has part of their exchange. The gap's narrowing by carriers missed our check: for Si in β-Ga₂O₃ and Zn in GaAs, HSE06 gave only about 12% of that inferred from measurements, and the meta-GGAs about 5%. For 11 isovalent dopants in tetrahedral hosts and In₂O₃, HSE06's change of gap, with the lattice free, always had the measured sign, and a median error of 0.02 eV, or 18% (15 to 34% in the meta-GGAs). It missed our check on the differences between one host's dopants. The array's shape matters. For 147 dopants in two shapes of cell, scaled to one concentration, r²SCAN's change of gap differed by a median of 0.012 eV (28% of it), and for one in ten by over 0.04 eV, or more than its own size. The edges are the host's own, at Γ and at 0.54 of the way from Γ to K, and each is the mean of any states that the dopant splits, at one k-point of the cell. Its own states, a split-off one or another valley may lie further into the gap."], "members": [{"member": "1% of the Se sites (3.2×10²⁰ cm⁻³)", "r²SCAN": 0.001, "TASK": 0.001, "LAK": 0.0}, {"member": "2.08% of the Se sites (6.7×10²⁰ cm⁻³)", "HSE06": 0.003, "r²SCAN": 0.001, "TASK": 0.001, "LAK": 0.0}, {"member": "6.25% of the Se sites (2.0×10²¹ cm⁻³)", "note": "In TASK other states lie between the host's edges, so the cell's own gap is narrower.", "HSE06": 0.005, "r²SCAN": -0.001, "TASK": 0.014, "LAK": -0.004}], "agreement": {"margin": 0.01, "all methods": {"on_each_member's_sign": {"agree": 0, "disagree": 0, "too_close_to_tell": 3}, "on_each_pair's_order": {"agree": 0, "disagree": 0, "too_close_to_tell": 3}}, "TASK against r²SCAN": {"on_each_member's_sign": {"agree": 0, "disagree": 0, "too_close_to_tell": 3}, "on_each_pair's_order": {"agree": 0, "disagree": 0, "too_close_to_tell": 3}, "mean_difference": 0.005, "mean_absolute_difference_as_percent_of_the_mean_size": null, "mean_absolute_difference_in_changes_between_members_as_percent_of_their_mean_size": null}, "LAK against r²SCAN": {"on_each_member's_sign": {"agree": 0, "disagree": 0, "too_close_to_tell": 3}, "on_each_pair's_order": {"agree": 0, "disagree": 0, "too_close_to_tell": 3}, "mean_difference": -0.00167, "mean_absolute_difference_as_percent_of_the_mean_size": null, "mean_absolute_difference_in_changes_between_members_as_percent_of_their_mean_size": null}, "HSE06 against r²SCAN": {"on_each_member's_sign": {"agree": 0, "disagree": 0, "too_close_to_tell": 2}, "on_each_pair's_order": {"agree": 0, "disagree": 0, "too_close_to_tell": 1}, "mean_difference": 0.004, "mean_absolute_difference_as_percent_of_the_mean_size": null, "mean_absolute_difference_in_changes_between_members_as_percent_of_their_mean_size": null}}}, {"quantity": "the change in the gap once the lattice is free, in eV", "methods_and_checks": ["Plane-wave PAW calculations in VASP 6.6.1 (our patched build) of ordered supercells with the undoped lattice, on r²SCAN's structures (with rVV10 in a layered host), with no spin–orbit coupling. Our own script unfolds their bands onto the host's. None of these functionals has the carriers' dynamical screening, which narrows a real doped crystal's gap, and only the hybrid has part of their exchange. The gap's narrowing by carriers missed our check: for Si in β-Ga₂O₃ and Zn in GaAs, HSE06 gave only about 12% of that inferred from measurements, and the meta-GGAs about 5%. For 11 isovalent dopants in tetrahedral hosts and In₂O₃, HSE06's change of gap, with the lattice free, always had the measured sign, and a median error of 0.02 eV, or 18% (15 to 34% in the meta-GGAs). It missed our check on the differences between one host's dopants. The array's shape matters. For 147 dopants in two shapes of cell, scaled to one concentration, r²SCAN's change of gap differed by a median of 0.012 eV (28% of it), and for one in ten by over 0.04 eV, or more than its own size. The edges are the host's own, at Γ and at 0.54 of the way from Γ to K, and each is the mean of any states that the dopant splits, at one k-point of the cell. Its own states, a split-off one or another valley may lie further into the gap. To that is added the undoped host's change of gap, in r²SCAN+rVV10, under the strain that would free the doped cell."], "members": [{"member": "1% of the Se sites (3.2×10²⁰ cm⁻³)", "r²SCAN": 0.0, "TASK": 0.0, "LAK": 0.0}, {"member": "2.08% of the Se sites (6.7×10²⁰ cm⁻³)", "HSE06": 0.001, "r²SCAN": -0.001, "TASK": 0.0, "LAK": -0.002}, {"member": "6.25% of the Se sites (2.0×10²¹ cm⁻³)", "note": "In TASK other states lie between the host's edges, so the cell's own gap is narrower.", "HSE06": 0.0, "r²SCAN": -0.007, "TASK": 0.009, "LAK": -0.009}], "agreement": {"margin": 0.01, "all methods": {"on_each_member's_sign": {"agree": 0, "disagree": 0, "too_close_to_tell": 3}, "on_each_pair's_order": {"agree": 0, "disagree": 0, "too_close_to_tell": 3}}, "TASK against r²SCAN": {"on_each_member's_sign": {"agree": 0, "disagree": 0, "too_close_to_tell": 3}, "on_each_pair's_order": {"agree": 0, "disagree": 0, "too_close_to_tell": 3}, "mean_difference": 0.00567, "mean_absolute_difference_as_percent_of_the_mean_size": null, "mean_absolute_difference_in_changes_between_members_as_percent_of_their_mean_size": null}, "LAK against r²SCAN": {"on_each_member's_sign": {"agree": 0, "disagree": 0, "too_close_to_tell": 3}, "on_each_pair's_order": {"agree": 0, "disagree": 0, "too_close_to_tell": 3}, "mean_difference": -0.001, "mean_absolute_difference_as_percent_of_the_mean_size": null, "mean_absolute_difference_in_changes_between_members_as_percent_of_their_mean_size": null}, "HSE06 against r²SCAN": {"on_each_member's_sign": {"agree": 0, "disagree": 0, "too_close_to_tell": 2}, "on_each_pair's_order": {"agree": 0, "disagree": 0, "too_close_to_tell": 1}, "mean_difference": 0.0045, "mean_absolute_difference_as_percent_of_the_mean_size": null, "mean_absolute_difference_in_changes_between_members_as_percent_of_their_mean_size": null}}}, {"quantity": "the lattice's mean linear strain over the dopants' density, in Å³", "methods_and_checks": ["r²SCAN+rVV10 in VASP 6.6.1 (our patched build): the stress of an ordered supercell, relaxed at the undoped lattice, over the host's stiffness. Against measured lattices, for 17 dopants in Si, Ge, diamond, GaAs, GaSb and two oxides, the median error in the strain over the dopants' density was 0.25 Å³, or 9%, with every sign right, which passed our check. In those oxides, Nb's in SrTiO₃ was 1% too large, and Sn's in In₂O₃ 37% too small. It has no layered host."], "members": [{"member": "1% of the Se sites (3.2×10²⁰ cm⁻³)", "r²SCAN+rVV10": -1.16}, {"member": "2.08% of the Se sites (6.7×10²⁰ cm⁻³)", "r²SCAN+rVV10": -1.18}, {"member": "6.25% of the Se sites (2.0×10²¹ cm⁻³)", "note": "In TASK other states lie between the host's edges, so the cell's own gap is narrower.", "r²SCAN+rVV10": -1.22}]}, {"quantity": "the strain across c over the dopants' density, in Å³", "methods_and_checks": ["r²SCAN+rVV10 in VASP 6.6.1 (our patched build): the stress of an ordered supercell, relaxed at the undoped lattice, over the host's stiffness. Against measured lattices, for 17 dopants in Si, Ge, diamond, GaAs, GaSb and two oxides, the median error in the strain over the dopants' density was 0.25 Å³, or 9%, with every sign right, which passed our check. In those oxides, Nb's in SrTiO₃ was 1% too large, and Sn's in In₂O₃ 37% too small. It has no layered host."], "members": [{"member": "1% of the Se sites (3.2×10²⁰ cm⁻³)", "r²SCAN+rVV10": -1.34}, {"member": "2.08% of the Se sites (6.7×10²⁰ cm⁻³)", "r²SCAN+rVV10": -1.34}, {"member": "6.25% of the Se sites (2.0×10²¹ cm⁻³)", "note": "In TASK other states lie between the host's edges, so the cell's own gap is narrower.", "r²SCAN+rVV10": -1.34}]}, {"quantity": "the strain along c over the dopants' density, in Å³", "methods_and_checks": ["r²SCAN+rVV10 in VASP 6.6.1 (our patched build): the stress of an ordered supercell, relaxed at the undoped lattice, over the host's stiffness. Against measured lattices, for 17 dopants in Si, Ge, diamond, GaAs, GaSb and two oxides, the median error in the strain over the dopants' density was 0.25 Å³, or 9%, with every sign right, which passed our check. In those oxides, Nb's in SrTiO₃ was 1% too large, and Sn's in In₂O₃ 37% too small. It has no layered host."], "members": [{"member": "1% of the Se sites (3.2×10²⁰ cm⁻³)", "r²SCAN+rVV10": -0.81}, {"member": "2.08% of the Se sites (6.7×10²⁰ cm⁻³)", "r²SCAN+rVV10": -0.87}, {"member": "6.25% of the Se sites (2.0×10²¹ cm⁻³)", "note": "In TASK other states lie between the host's edges, so the cell's own gap is narrower.", "r²SCAN+rVV10": -0.97}]}]}